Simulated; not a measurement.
{"formula": "NdScGe", "space_group": "I4/mmm", "property": "optical response and colour of a metal", "method": {"name": "r²SCAN", "program": "our DFT code", "known_error": "In our tests on 21 metals, its reflectance near 633 nm missed the measured one by 4 percentage points in the median, but by 19 to 28 in copper, TiN and AuAl₂, and in an earlier test by 38 in VN."}, "notes": ["The spectrum is that of independent particles, without local fields or spin–orbit coupling. The free electrons' damping isn't calculated, but taken as 0.1 eV. The transitions between bands are smeared by 0.1 eV, and their lifetimes, which would smooth peaks and dips, are left out.", "A reflectance is a flat surface's at normal incidence, and the colour is that of its mirror reflection in daylight. They and ε are means over polarisations. The film is free-standing and has that mean ε, and the sunlight is AM1.5G. The sphere is far smaller than the wavelength, and a value for a range is a mean over photon energy.", "These are the figures of the magnetic order that is given, and can change much with that order. The plasma energy and colour can be far off if the moments are false. The 4f electrons of Nd are held in the core, so every transition from or to them is missing.", "The lowest plasmon is taken as the first energy at which ε₁ rises through zero with an ε₂ under 2, or under 5 if that zero is sharp. The strongest peak of energy loss can lie far higher. Over 8 eV ε₁ often grazes zero, so the plasmon can be many eV wide, and another zero could have counted. Its energy hasn't been tested against measurement.", "The remaining notes are on the crystal's structure and ground state.", "Nd is calculated as trivalent, with its 4f electrons held in the core, so their moment and levels are left out. Its PAW file is pslibrary's, regenerated with an added f projector that was set by agreement with VASP.", "r²SCAN can give a metal moments that are too large, or that the real one lacks, and can choose the wrong order."], "structure": {"cell": {"a": 4.316, "c": 15.998}, "sites": [["Nd", "4e", 0, 0, 0.1774], ["Sc", "4c", 0, 0.5, 0], ["Ge", "4e", 0, 0, 0.3781]], "relaxed_in": "r²SCAN", "starting_structure": "a calculated one from the Materials Project"}, "values": {"unscreened_plasma_energy_of_free_electrons_eV": 2.18, "least_unscreened_plasma_energy_over_polarisations_eV": 1.48, "polarisation_of_plasmon_and_onset": "across c", "lowest_plasmon_eV": 14.07, "interband_onset_eV": null, "reflectance_percent": {"450 nm": 45, "550 nm": 46, "633 nm": 50, "650 nm": 50}, "permittivity_at_633_nm": {"ε1": 4.5, "ε2": 20}, "interband_ε2": {"0.5 eV": 19, "0.75 eV": 15, "1 eV": 16, "1.25 eV": 16, "1.5 eV": 18, "2 eV": 19, "3 eV": 11, "5 eV": 10}, "colour_CIELAB": {"L*": 74, "a*": 3, "b*": 2, "C*": 4}, "sunlight_absorbed_by_an_opaque_piece_percent": 54, "daylight_through_a_10_nm_film_percent": 29, "width_of_hyperbolic_range_eV": 0.0, "absorption_of_a_small_sphere_in_water_um2_per_um3": {"400 to 700 nm": 16, "700 to 1350 nm": 4.4}, "mean_interband_ε2_from_800_to_2500_nm": 16}, "ground_state": {"method": "r²SCAN", "program": "our DFT code", "energy_above_hull_meV_per_atom": 0, "magnetic_order_without_4f_moments": "ferromagnetic"}, "notes_on_the_results": {"notes": ["The free electrons' plasma energy is 2.18 eV (2.5 across c and 1.5 along c). The plasmon is given for light polarised across c, where the crystal conducts best. That polarisation's ε₁ first rises through zero at 0.52 eV, but with an ε₂ of 19 that is too damped to count as a plasmon. The lowest zero that is sharp, or has little loss, is the plasmon at 14.07 eV.", "Up to 8 eV, the mean ε₂ of the transitions between bands has local peaks of 21 at 1.8 eV and 11 at 4.5 eV. For light polarised across c, the ε₂ of the transitions between bands is already over 1 at 0.3 eV, the lowest energy that is looked at, so no onset is given. A clear window, in which it stays under 1 just above the plasmon, is looked for only where the plasmon lies under 5 eV.", "At 633 nm, by axis, ε is 7.7 + 18i across c and −2.0 + 23i along c. Depending on the polarisation, it reflects 47% across c and 58% along c, a contrast of 11 points.", "The absorption of a small sphere of it in water has no strong, clear peak between 0.5 and 5 eV, but rises to 49 μm² per μm³ by 5 eV. The sphere's plasmon needs ε₁ near −3.5 and a small ε₂.", "From 1.87 eV to 2.88 eV, ε₁ is negative for one polarisation and positive for another, and that is the widest of several such stretches. But to count as hyperbolic it has to be larger in size than ε₂ in both, and no such range is 0.05 eV wide. Within that stretch it comes nearest at 2.08 eV, where ε is 5.7 + 16i across c and −3.7 + 18i along c."]}, "run_times": {"this_property": ["Our DFT code, r²SCAN single point with independent-particle optics (6 atoms, 576 k-points, 62 empty bands, spin-polarised): 11 min on 4 vCPUs (AMD EPYC)."]}}